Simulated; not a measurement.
{"material": "CoAl(110) on NaF(110) (rock salt structure)", "family": "metal films on oxides and halides", "design": {"metal": "CoAl(110)", "substrate": "NaF(110)"}, "interface": "CoAl(110) on NaF(110) (rock salt structure)", "metal_structure": "caesium chloride", "model": "A clean film on a clean face, at 0 K. It is strained to a common cell with at least six of its atoms to a layer, and never to a smaller one or a multiple of that, even where the two lattices match, so it usually meets the face at many different sites. The work of adhesion is the work to part them, or twice the metal's surface energy if that is less. The contact angle follows from it by the Young–Dupré equation.", "method": "r²SCAN+rVV10 with PAW at 450 eV, in the DFT code. The learned potential PET-MAD searched for the face's reconstruction and the film's placing, and DFT relaxed the lowest that it found, with the ceramic's lower half held and the film's outer layers rigid. There is no dipole correction. Each material's crystal and surface energy, and an insulator's band edges, were calculated once beforehand, and aren't among this design's timed runs.", "check_against_measurements": {"summary": "The work of adhesion was compared with published wetting, mostly read at second hand (Harding 1970, Ogino 1973, Li 1992, Gladkikh 2015, and others). Nearly all is of liquid drops, whose works were divided by 0.78, the median ratio of the liquids' measured tensions to the calculated surface energies. On 46 pairs, changes were 0.73 J/m² off, against 0.84 for predicting none, but changes of substrate alone were no better than predicting none, and Fe, Co and Ni on silica came out about 1 J/m² too low. So the least change is supported only for a change of metal. A single contact angle, fitted to all pairs, does better, at 0.60. Pairs that reacted in the laboratory were left out, though some are allowed here, such as Ti on MgO. The angle was not scored, and the height and the barrier are unchecked. Three pairs that were found later, on Y₂O₃ and BaTiO₃, were missed by 0.4 to 0.6 J/m², and leave those figures nearly as they are. Only 16 of the listed crystals were compared, so the rest are unchecked, as are films of Sb, Bi and compounds.", "properties": {"work of adhesion": {"bar": "missed, with an error in a change of 0.73 J/m² where at most 0.45 was allowed, and 73% of signs right where 80% were needed", "least_change_taken_as_resolved": "0.8 J/m²"}}, "failed": {"a work of adhesion's change between two substrates": "an error in a change of 0.68 J/m², against a bar of 0.45 and 0.60 for predicting no change"}}, "warnings": ["The film is perfectly ordered, and none of its elements is let gather at a face. Its contact angle is only formal."], "work_of_adhesion_J_per_m2": 0.61, "work_to_part_J_per_m2": 0.61, "work_to_part_before_sides_relax_J_per_m2": 1.04, "work_to_part_by_PET_MAD_J_per_m2": 0.48, "given_back_as_sides_relax_J_per_m2": {"film": 0.26, "ceramic": 0.17}, "contact_angle_degrees": 140, "metal_surface_energy_J_per_m2": 2.67, "ceramic_surface_energy_mean_of_both_faces_J_per_m2": 0.83, "first_layer_above_highest_ceramic_atom_angstrom": 2.31, "first_layer_to_nearest_ceramic_atom": {"Al–F": {"least_angstrom": 1.94, "mean_angstrom": 2.72, "film_atoms": 4, "film_atoms_near_the_least": 2, "near_means_within_angstrom": 0.35}, "Al–Na": {"least_angstrom": 2.9, "mean_angstrom": 3.06, "film_atoms": 4, "film_atoms_near_the_least": 4, "near_means_within_angstrom": 0.35}, "Co–F": {"least_angstrom": 2.87, "mean_angstrom": 3.26, "film_atoms": 4, "film_atoms_near_the_least": 2, "near_means_within_angstrom": 0.35}, "Co–Na": {"least_angstrom": 2.75, "mean_angstrom": 3.32, "film_atoms": 4, "film_atoms_near_the_least": 1, "near_means_within_angstrom": 0.35}}, "in_the_top_angstrom_of_a_cell_of_the_bare_face": "1 F and 1 Na", "area_angstrom2": 44.3, "film_principal_strains": [-0.0067, -0.0067], "angle_as_laid_between_film_shortest_in_plane_bond_and_face_shortest_repeat_degrees": 0.0, "k_mesh": [5, 3, 1], "electron_barrier_with_HSE06_edges_eV": 2.67, "ceramic_HSE06_gap_on_its_mesh_eV": 8.73, "barrier_range_over_the_middle_atoms_eV": 0.22, "barrier_definition": "The bulk's HSE06 conduction edge, lined up on the electrostatic potential at the slab's middle atoms, less the slab's r²SCAN+rVV10 Fermi level. The range is the span of those atoms' line-ups. That span is between single sites of a thin, relaxed slab, and isn't the mean's error. In 173 test designs the innermost atoms alone moved the mean by at most about 0.25 eV.", "bulk_HSE06_and_r2SCAN_edges_seconds_on_16_CPUs": 4, "crystals": ["CoAl is indexed in Pm-3m, with a = 2.818 Å, as DFT relaxed it. It started from the Materials Project's entry mp-284, which PET-MAD relaxed first."], "structure_relaxed_by_PET_MAD": {"cell_angstrom": [[3.232, 4.571, 0.0], [-6.464, 4.571, 0.0], [0.0, 0.0, 27.604]], "elements": ["F", "F", "F", "Na", "Na", "Na", "F", "F", "F", "Na", "Na", "Na", "F", "F", "F", "Na", "Na", "Na", "F", "F", "F", "Na", "Na", "Na", "F", "F", "F", "Na", "Na", "Na", "F", "F", "F", "Na", "Na", "Na", "Al", "Al", "Al", "Al", "Co", "Co", "Co", "Co", "Al", "Al", "Al", "Al", "Co", "Co", "Co", "Co", "Al", "Al", "Al", "Al", "Co", "Co", "Co", "Co", "Al", "Al", "Al", "Al", "Co", "Co", "Co", "Co"], "positions_angstrom": [[-3.232, 6.853, 5.5], [-0.0, 2.282, 5.5], [-0.0, 6.853, 5.5], [-3.231, 4.568, 5.534], [-3.231, 9.138, 5.534], [0.001, 4.568, 5.534], [-1.615, 4.569, 7.065], [-4.847, 4.569, 7.065], [1.616, 4.569, 7.065], [-1.616, 6.854, 7.053], [-4.848, 6.854, 7.053], [-1.616, 2.283, 7.053], [-3.232, 6.856, 8.72], [-0.0, 2.285, 8.72], [-3.232, 2.285, 8.72], [-3.232, 4.571, 8.72], [0.0, 0.0, 8.72], [-0.0, 4.571, 8.72], [-1.624, 4.579, 10.422], [-4.836, 4.55, 10.422], [1.62, 4.564, 10.356], [-1.616, 6.851, 10.313], [1.623, 2.262, 10.286], [-1.62, 2.294, 10.285], [-3.237, 6.798, 12.03], [0.004, 2.272, 11.907], [0.011, 6.884, 12.024], [-3.229, 4.556, 12.045], [3.196, 4.539, 11.965], [0.043, 4.575, 11.957], [-1.3, 4.528, 13.782], [-5.156, 4.556, 13.787], [1.609, 4.556, 13.606], [-1.609, 6.826, 13.56], [1.521, 2.366, 13.478], [-1.516, 2.174, 13.47], [-2.371, 9.122, 15.661], [-5.68, 11.386, 16.17], [-4.005, 6.811, 16.17], [-7.324, 9.086, 15.656], [-4.843, 9.096, 16.038], [-1.611, 6.814, 16.284], [-3.226, 11.388, 16.197], [0.002, 9.094, 16.252], [-4.044, 10.229, 18.078], [-0.8, 7.96, 18.147], [-5.644, 7.965, 18.081], [-2.424, 5.663, 18.144], [-3.219, 7.983, 18.138], [-6.47, 10.211, 18.138], [-1.631, 10.226, 18.141], [-4.825, 12.538, 18.142], [-2.42, 9.096, 20.112], [-5.652, 11.381, 20.112], [-4.036, 6.811, 20.112], [-7.268, 9.096, 20.112], [-4.844, 9.096, 20.112], [-1.612, 6.811, 20.112], [-3.228, 11.381, 20.112], [0.004, 9.096, 20.112], [-4.036, 10.239, 22.104], [-0.804, 7.953, 22.104], [-5.652, 7.953, 22.104], [-2.42, 5.668, 22.104], [-3.228, 7.953, 22.104], [-6.46, 10.239, 22.104], [-1.612, 10.239, 22.104], [-4.844, 12.524, 22.104]]}, "structure_relaxed_by_DFT": {"cell_angstrom": [[3.232, 4.571, 0.0], [-6.464, 4.571, 0.0], [0.0, 0.0, 27.604]], "elements": ["F", "F", "F", "Na", "Na", "Na", "F", "F", "F", "Na", "Na", "Na", "F", "F", "F", "Na", "Na", "Na", "F", "F", "F", "Na", "Na", "Na", "F", "F", "F", "Na", "Na", "Na", "F", "F", "F", "Na", "Na", "Na", "Al", "Al", "Al", "Al", "Co", "Co", "Co", "Co", "Al", "Al", "Al", "Al", "Co", "Co", "Co", "Co", "Al", "Al", "Al", "Al", "Co", "Co", "Co", "Co", "Al", "Al", "Al", "Al", "Co", "Co", "Co", "Co"], "positions_angstrom": [[-3.232, 6.853, 5.5], [-0.0, 2.282, 5.5], [-0.0, 6.853, 5.5], [-3.231, 4.568, 5.534], [-3.231, 9.138, 5.534], [0.001, 4.568, 5.534], [-1.615, 4.569, 7.065], [-4.847, 4.569, 7.065], [1.616, 4.569, 7.065], [-1.616, 6.854, 7.053], [-4.848, 6.854, 7.053], [-1.616, 2.283, 7.053], [-3.232, 6.856, 8.72], [0.0, 2.285, 8.72], [-3.232, 2.285, 8.72], [-3.232, 4.571, 8.72], [0.0, 0.0, 8.72], [0.0, 4.571, 8.72], [-1.64, 4.577, 10.386], [-4.825, 4.552, 10.385], [1.616, 4.565, 10.284], [-1.616, 6.85, 10.314], [1.626, 2.271, 10.292], [-1.626, 2.287, 10.291], [-3.22, 6.788, 11.987], [0.001, 2.273, 11.855], [-0.012, 6.898, 11.984], [-3.233, 4.557, 12.066], [3.214, 4.541, 11.904], [0.018, 4.574, 11.9], [-1.302, 4.512, 13.77], [-5.159, 4.579, 13.772], [1.614, 4.556, 13.306], [-1.612, 6.832, 13.551], [1.516, 2.405, 13.453], [-1.517, 2.136, 13.448], [-2.379, 9.128, 15.659], [-5.673, 11.382, 16.191], [-4.01, 6.823, 16.19], [-7.314, 9.089, 15.659], [-4.845, 9.101, 16.18], [-1.61, 6.822, 16.299], [-3.226, 11.393, 16.235], [0.002, 9.1, 16.278], [-4.04, 10.239, 18.13], [-0.798, 7.962, 18.174], [-5.644, 7.965, 18.132], [-2.423, 5.67, 18.171], [-3.214, 7.982, 18.176], [-6.471, 10.222, 18.175], [-1.626, 10.229, 18.174], [-4.828, 12.545, 18.175], [-2.418, 9.101, 20.15], [-5.65, 11.386, 20.15], [-4.035, 6.816, 20.15], [-7.266, 9.101, 20.15], [-4.842, 9.101, 20.15], [-1.611, 6.816, 20.15], [-3.227, 11.386, 20.15], [0.005, 9.101, 20.15], [-4.035, 10.244, 22.143], [-0.803, 7.958, 22.143], [-5.65, 7.958, 22.143], [-2.419, 5.673, 22.143], [-3.226, 7.958, 22.143], [-6.458, 10.244, 22.143], [-1.611, 10.244, 22.143], [-4.842, 12.529, 22.143]]}, "notes_on_the_results": {"warnings": ["The ceramic's top, from which the height is taken, is at its highest F, and 0.25 Å above the bare face's. Of the atoms in its outer 1 Å, 2 of 3 F have risen by 0.25 to 0.26 Å and 1 of 3 F has sunk by 0.21 Å. The rest have kept their heights within 0.1 Å."]}, "run_times": ["search of a film's placings with PET-MAD (68 atoms): 75 s on 16 vCPUs (Intel Xeon).", "r²SCAN+rVV10 relaxation of a slab, 5 runs (32 to 68 atoms): 35 to 210 s each on 16 vCPUs (AMD EPYC, Intel Xeon).", "r²SCAN+rVV10 levels of a slab (68 atoms): 35 s on 16 vCPUs (AMD EPYC)."]}